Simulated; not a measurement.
{"formula": "Ti3Pd4", "space_group": "R-3", "property": "orbital make-up of the electronic states", "method": {"name": "r²SCAN, with Löwdin's projections of the states", "program": "our DFT code", "known_error": "In our tests on 61 crystals, our DFT code and VASP agreed within 0.05 eV on a centre and 1 point on a share nine times in ten, but another choice of orbitals often changes a share by 10 to 60% of itself, and typically moves a centre by 0.1 eV, or by 0.3 for an early metal's d and 0.7 for a metal's p."}, "notes": ["Our DFT code projects the states on free atoms' orbitals, made orthogonal by Löwdin's method, and our own script averages over energy, so counts and shares are approximate.", "A shell's centre is the mean energy of the middle 80% of its filled states, over all its element's atoms, and its marks are the means around their 10% and 90% points. Its count includes its share of the bonds, so a formally empty shell has one too.", "Energies are from the Fermi level, and states are counted down to −12 eV, or −17 for Ti 3d. A shell may have gaps between its marks, so its centre is a mean and needn't be a level. Weight in a distant band can pull a mark far out, and the centre too.", "Densities of states are of both spins, and are converged to about 5%, except beside narrow peaks and in dips. Those at the Fermi level are averaged over about 0.1 eV, so beside a steep edge they take in its tail.", "The rest of the states lies in shells that aren't named, such as most elements' outer s, or in no orbital, as between the atoms. Most metals' empty p shells aren't projected on, so their neighbours' counts and shares take in part of that weight."], "values": {"filled_shells": {"Ti 3d": {"electrons_per_atom": 2.7, "centre_eV": -2.27, "lower_mark_eV": -5.1, "upper_mark_eV": -0.3}, "Pd 4d": {"electrons_per_atom": 9.2, "centre_eV": -3.95, "lower_mark_eV": -5.3, "upper_mark_eV": -2.3}}, "states_at_the_fermi_level_per_eV_per_atom": 0.8, "mean_states_per_eV_per_atom_in_ranges_from_the_fermi_level": {"−1.5 to 0 eV": 0.62, "−0.3 to 0 eV": 0.73, "0 to 0.3 eV": 1.17, "0 to 1.5 eV": 1.43}, "shares_at_the_fermi_level_percent": {"Ti 3d": 68, "Pd 4d": 14, "the rest": 19}, "states_at_the_fermi_level_per_eV_per_atom_of_its_element": {"Ti 3d": 1.26, "Pd 4d": 0.19}}, "structure": {"cell": {"a": 11.82, "c": 5.393}, "sites": [["Ti", "18f", 0.0451, 0.2217, 0.2124], ["Pd", "3a", 0, 0, 0], ["Pd", "3b", 0, 0, 0.5], ["Pd", "18f", 0.0524, 0.2628, 0.6991]], "relaxed_in": "r²SCAN", "starting_structure": "a calculated one from the Alexandria database"}, "ground_state": {"method": "r²SCAN", "program": "our DFT code", "energy_above_hull_meV_per_atom": 42, "magnetic_order": "none"}, "notes_on_the_results": {"notes": ["Within 1.5 eV of the Fermi level the density of states, per eV and atom and averaged over about 0.1 eV, is highest (1.94) at +0.95 eV. Within 1.5 eV of the Fermi level it is lowest (0.28) at the lower end of that range."]}, "run_times": {"this_property": ["Our DFT code, r²SCAN single point with density of states (14 atoms, 8×8×8 k-mesh, 14×14×14 k-mesh for the density of states): 77 s on 16 vCPUs (Intel Xeon)."]}}